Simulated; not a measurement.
{"material": "GaN with Lu on 16.7% of the cation sites, as a (0001) film at 0% biaxial strain", "series": ["GaN with 8 X on cation sites, in a cell of 48 formula units, as a film at 0% strain: the element X changes", "GaN with n Lu on cation sites, in a cell of 48 formula units, as a film at 0% strain: the number n changes", "GaN with 8 Lu on cation sites, in a cell of 48 formula units, as a film: the strain changes"], "method": "Plane-wave PAW DFT in our DFT code, with static nuclei, in a neutral periodic cell of 48 formula units, Ga40Lu8N48. Structures were searched with the learned potential PET-MAD, which also proposed the steps, and relaxed on r²SCAN+rVV10's forces at the k-point (¼, ¼, ¼). Values in r²SCAN, PBEsol and LDA are each relaxed again in that functional, on its own lattice, and HSE06's are single points on the r²SCAN+rVV10 structures. Energies, gaps and charges are taken on four k-points that include Γ, after a search for lower electronic states, which also tries spin in the main method, and in the others if the gap is narrow. A gap is between the last filled and the first empty level there, a defect's included. The smooth cutoff is centred at 570 eV, or 510 eV in HSE06. The film is a bulk cell with no surfaces, whose plane is held at this strain from the same composition's stress-free wurtzite phase (positive is tensile). Its height is free. The cations are in one fixed quasi-random arrangement. Coordinations are Hoppe's effective ones, with their weighted bond lengths. The layered structure is the wurtzite's own cell, relaxed with each column's mean buckling held at zero, so it needn't be a minimum. Two cells' levels are lined up by the mean electrostatic potential at their N atoms. There is no vibrational, surface or interface energy.", "known_errors": ["The checks against measurements give mean differences, for r²SCAN+rVV10 unless another method is named. Our marks were set beforehand. A value's is in brackets, and changes between compositions or stresses have to be within 50% of their size, with 80% going the right way.", "The lattice constant a, against AlScN and GaScN films: 0.8% off on 13 values (mark 1%); the changes are 31% off; 9 of 9 go the right way. This met our marks.", "The ratio c/a, against AlScN, AlBN, GaScN and ZnMgO films: 0.9% off on 20 values (mark 1.5%); the changes are 33% off; 12 of 12 go the right way. This met our marks.", "The HSE06 gap, against AlScN, AlBN, AlYN and ZnMgO films: 12% off on 13 values (mark 10%); the changes are 39% off; 7 of 8 go the right way. This missed our marks.", "The dopant's share past which rock salt is lower than wurtzite, against where it first appears in films: 33% off on 4 values (mark 25%). This missed our marks. It's 49% against 35 to 40% in AlScN, 37% against 58% in ZnMgO, and 19% against 30% in AlCrN.", "Other dopants weren't checked, nor the effects of vacancies or strain.", "VASP's r²SCAN+rVV10 differs by 1% on 7 energies (of 339 meV per formula unit on average).", "In undoped crystals, on 33 energies (of 350 meV per formula unit on average), the differences from the RPA are 3% for r²SCAN+rVV10, 5% for r²SCAN, 9% for PBEsol, 6% for LDA and 4% for HSE06.", "A doped cell's stress-free phases are searched twice, the second time harder. So a lower form may remain.", "Another quasi-random arrangement of the dopants changed 36 energies between phases by 5% on average, and 27 meV per formula unit at most."], "energy_over_the_wurtzite_phase_meV_per_formula_unit": {"layered hexagonal (held flat)": {"r²SCAN+rVV10": 455.3, "r²SCAN": 450.5, "PBEsol": 431.2, "LDA": 452.6, "HSE06": 462.4, "methods_agree_on_the_sign": "yes"}}, "lowest_of_these": {"r²SCAN+rVV10": "wurtzite", "r²SCAN": "wurtzite", "PBEsol": "wurtzite", "LDA": "wurtzite", "HSE06": "wurtzite"}, "changes": {"from": "GaN with Lu on 16.7% of the cation sites, stress-free", "the layered hexagonal (held flat) phase's energy over the wurtzite phase's, in meV per formula unit": {"r²SCAN+rVV10": 103.2, "r²SCAN": 90.2, "PBEsol": 101.4, "LDA": 112.2, "HSE06": 104.7, "methods_agree_on_the_sign": "yes"}, "the wurtzite phase's gap, in eV": {"r²SCAN+rVV10": 0.0, "r²SCAN": 0.0, "PBEsol": 0.0, "LDA": 0.0, "HSE06": 0.0, "methods_agree_on_the_sign": "too close to tell"}, "the wurtzite phase's last filled and first empty levels, in eV": {"HSE06": [0.0, 0.0]}}, "phases": {"wurtzite": {"search": "PET-MAD relaxed 17 starts, of which 17 kept this phase, and r²SCAN+rVV10 refined 1.", "r²SCAN+rVV10": {"a_A": 3.265, "c_A": 5.229, "c_over_a": 1.602, "mean_u": 0.3811, "least_and_most_buckling_of_a_column_A": [0.39, 0.69], "volume_per_cation_site_A3": 24.14, "by_element": {"Ga": {"coordination": 4.0, "bond_A": 1.956, "bader_charge_e": 1.65}, "Lu": {"coordination": 4.0, "bond_A": 2.156, "bader_charge_e": 1.96}, "N": {"coordination": 3.8, "bond_A": 1.975, "bader_charge_e": -1.7}}, "mean_stress_in_the_plane_GPa": 0.0}, "r²SCAN": {"a_A": 3.272, "c_A": 5.242}, "PBEsol": {"a_A": 3.269, "c_A": 5.238}, "LDA": {"a_A": 3.238, "c_A": 5.19}, "gap_eV": {"r²SCAN+rVV10": 2.42, "r²SCAN": 2.42, "PBEsol": 1.98, "LDA": 2.21, "HSE06": 3.26}}, "layered hexagonal (held flat)": {"r²SCAN+rVV10": {"a_A": 3.265, "c_A": 5.048, "c_over_a": 1.546, "mean_u": 0.5, "least_and_most_buckling_of_a_column_A": [0.0, 0.0], "volume_per_cation_site_A3": 23.3, "by_element": {"Ga": {"coordination": 3.1, "bond_A": 1.859, "bader_charge_e": 1.67}, "Lu": {"coordination": 4.2, "bond_A": 2.133, "bader_charge_e": 1.95}, "N": {"coordination": 2.9, "bond_A": 1.878, "bader_charge_e": -1.72}}, "mean_stress_in_the_plane_GPa": -17.7}, "r²SCAN": {"a_A": 3.272, "c_A": 5.116}, "PBEsol": {"a_A": 3.269, "c_A": 5.051}, "LDA": {"a_A": 3.238, "c_A": 4.987}, "gap_eV": {"r²SCAN+rVV10": 2.08, "r²SCAN": 2.05, "PBEsol": 1.63, "LDA": 1.88, "HSE06": 2.92}, "last_filled_and_first_empty_levels'_shifts_from_the_wurtzite_phase_eV": {"HSE06": [0.53, 0.18]}}}, "r²SCAN+rVV10_structure_of_the_wurtzite_phase": {"cell_A": [[9.796, 0.0, 0.0], [0.0, 11.311, 0.0], [0.0, 0.0, 10.459]], "fractional_positions": {"Ga": "0.0017 0.0007 0.0001; 0.1638 0.2474 0.9989; 0.9986 0.1631 0.2498; 0.1614 0.4093 0.2485; 0.9944 0.0001 0.5005; 0.1588 0.2498 0.5001; 0.9980 0.1668 0.7499; 0.1631 0.4117 0.7522; 0.0063 0.5030 0.9972; 0.1584 0.7548 0.0020; 0.0024 0.6725 0.2507; 0.1587 0.9227 0.2483; 0.9954 0.4995 0.5053; 0.1575 0.7550 0.5002; 0.9973 0.6675 0.7490; 0.1593 0.9208 0.7528; 0.3288 0.9995 0.0021; 0.4992 0.2507 0.0040; 0.3299 0.1720 0.2467; 0.5054 0.4044 0.2515; 0.5050 0.2448 0.4967; 0.3301 0.1611 0.7527; 0.3303 0.4912 0.0120; 0.4991 0.7521 0.9988; 0.5032 0.9247 0.2523; 0.5070 0.7530 0.5054; 0.4994 0.9191 0.7494; 0.8344 0.2509 0.9965; 0.6697 0.1618 0.2539; 0.6737 0.9979 0.5024; 0.8340 0.2496 0.5042; 0.6691 0.1652 0.7462; 0.8390 0.4184 0.7535; 0.6645 0.4995 0.9987; 0.8418 0.7497 0.9979; 0.8383 0.9192 0.2529; 0.6750 0.5001 0.5080; 0.8351 0.7496 0.5044; 0.6744 0.6716 0.7520; 0.8398 0.9151 0.7481", "Lu": "0.3317 0.0026 0.4927; 0.5034 0.4073 0.7481; 0.3283 0.6714 0.2354; 0.3297 0.4956 0.4841; 0.3283 0.6706 0.7553; 0.6680 0.0010 0.9937; 0.8400 0.4137 0.2465; 0.6692 0.6719 0.2484", "N": "0.9980 0.0036 0.1872; 0.1605 0.2466 0.1858; 0.9961 0.1640 0.4391; 0.1417 0.4077 0.4332; 0.9982 0.0043 0.6879; 0.1645 0.2465 0.6899; 0.9987 0.1658 0.9371; 0.1667 0.4127 0.9408; 0.0183 0.5122 0.1819; 0.1498 0.7654 0.1849; 0.9975 0.6638 0.4398; 0.1479 0.9142 0.4333; 0.0026 0.5003 0.6935; 0.1488 0.7609 0.6864; 0.0027 0.6653 0.9354; 0.1650 0.9188 0.9408; 0.3309 0.0041 0.1952; 0.5033 0.2411 0.1907; 0.3301 0.1863 0.4319; 0.5221 0.4080 0.4414; 0.3282 0.9967 0.6989; 0.4980 0.2266 0.6812; 0.3326 0.1665 0.9421; 0.4957 0.4164 0.9531; 0.3344 0.4788 0.2032; 0.5017 0.7708 0.1806; 0.3325 0.6847 0.4476; 0.5172 0.9130 0.4385; 0.3211 0.4927 0.6886; 0.5143 0.7568 0.6913; 0.3285 0.6616 0.9685; 0.4837 0.9115 0.9343; 0.6709 0.9998 0.1998; 0.8332 0.2339 0.1826; 0.6718 0.1629 0.4419; 0.8340 0.4152 0.4531; 0.6716 0.9985 0.6948; 0.8338 0.2519 0.6918; 0.6653 0.1839 0.9313; 0.8371 0.4193 0.9445; 0.6552 0.4935 0.1825; 0.8485 0.7595 0.1835; 0.6695 0.6648 0.4543; 0.8346 0.9138 0.4417; 0.6820 0.5079 0.6947; 0.8368 0.7517 0.6907; 0.6686 0.6684 0.9431; 0.8498 0.9097 0.9330"}}, "run_times": ["one phase's search with PET-MAD, and its r²SCAN+rVV10 relaxations in our DFT code (96 atoms): 163 s on 4 vCPUs (AMD EPYC).", "one phase's search with PET-MAD, and its r²SCAN+rVV10 relaxations in our DFT code (96 atoms): 118 s on 8 vCPUs (AMD EPYC).", "one phase's r²SCAN+rVV10 relaxations in our DFT code as a clamped film, with starts and steps from PET-MAD (96 atoms): 281 s on 8 vCPUs (Intel Xeon).", "one route's r²SCAN+rVV10 relaxations and elastic bands in our DFT code, with starts and steps from PET-MAD (96 atoms): 1,033 s on 8 vCPUs (Intel Xeon).", "r²SCAN+rVV10 single points in our DFT code, with a search for lower electronic states and Bader charges (96 atoms): 743 s on 8 vCPUs (Intel Xeon).", "the phases, bands and saddle relaxed again in r²SCAN, in our DFT code, with steps from PET-MAD (96 atoms): 1,519 s on 8 vCPUs (Intel Xeon).", "r²SCAN single points in our DFT code, with a search for lower electronic states (96 atoms): 222 s on 8 vCPUs (AMD EPYC).", "the phases, bands and saddle relaxed again in PBEsol, in our DFT code, with steps from PET-MAD (96 atoms): 933 s on 8 vCPUs (AMD EPYC).", "PBEsol single points in our DFT code, with a search for lower electronic states (96 atoms): 140 s on 8 vCPUs (Intel Xeon).", "the phases, bands and saddle relaxed again in LDA, in our DFT code, with steps from PET-MAD (96 atoms): 873 s on 8 vCPUs (Intel Xeon).", "LDA single points in our DFT code, with a search for lower electronic states (96 atoms): 191 s on 8 vCPUs (Intel Xeon).", "HSE06 single points in our DFT code, with a search for lower electronic states (96 atoms): 35 s on one H100."]}